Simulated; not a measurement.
{"formula": "AgNi2TeO6", "space_group": "P1", "property": "relaxed structure and formation energy", "method": {"name": "r²SCAN+U (U = 2.4 eV on Ni)", "program": "dft", "known_error": "On oxides and halides with a U in our tests, it missed measured formation enthalpies by 0.03 eV per atom and volumes by 1% on average. Its competing phases and elements may have used any of our builds. Put on one zero, their energies agreed within 0.13 meV per atom in nine of ten, but about one magnetic run in fifty ended in another state."}, "notes": ["A learned potential took the relaxation's first steps, and DFT finished it. No distortion of lower symmetry was looked for, except any that an order of spins or orbitals brings, so the crystal may be unstable against one.", "The values with spin–orbit coupling rest on a further run, with no atom moved and the spins started along c. All the others leave it out.", "The hull is built from a list of measured and predicted phases of these elements, in the same method. Most of those were relaxed by a learned potential and then loosely by DFT, which in a few left the potential's cell as it was.", "The energies of the metals with a U, and of O₂, F₂ and Cl₂, each have a shift that is fitted to measured formation enthalpies.", "A label such as Ni1 counts that element's sites, in the structure's order.", "The formation energy is relative to fcc Ag, Ni's fitted energy, trigonal Te and O₂'s fitted energy.", "r²SCAN+U can choose the wrong magnetic order, or give one to a crystal that really has none."], "caution": "Some of these results are doubtful; see the notes after them.", "structure": {"cell": {"a": 5.133, "b": 5.263, "c": 5.537, "alpha": 63.52, "beta": 89.52, "gamma": 61.17}, "sites": [["Ag", "1a", 0, 0, 0], ["Ni", "1a", 0.2056, 0.5874, 0.6055], ["Ni", "1a", 0.7228, 0.5579, 0.1406], ["Te", "1a", 0.5159, 0.9694, 0.5422], ["O", "1a", 0.1336, 0.0868, 0.3385], ["O", "1a", 0.3249, 0.1036, 0.8081], ["O", "1a", 0.46, 0.4032, 0.359], ["O", "1a", 0.5602, 0.5457, 0.7997], ["O", "1a", 0.7863, 0.7805, 0.3402], ["O", "1a", 0.9066, 0.7612, 0.8135]], "relaxed_in": "r²SCAN+U (U = 2.4 eV on Ni)", "before_relaxation": {"source": "a calculated one from the Alexandria database", "space_group": "R3", "cell": {"a": 5.298, "c": 14.456}, "sites": [["Ag", "3a", 0, 0, 0], ["Ni", "3a", 0, 0, 0.2053], ["Ni", "3a", 0, 0, 0.7173], ["Te", "3a", 0, 0, 0.5168], ["O", "9b", 0.0153, 0.3376, 0.1182], ["O", "9b", 0.0688, 0.7023, 0.2731]]}}, "values": {"formation_energy_eV_per_atom": -1.0, "energy_above_hull_meV_per_atom": 44, "band_gap_eV": 0.24, "gap_is_direct": false, "least_direct_gap_eV": 0.37, "density_g_per_cm3": 6.59, "volume_Å3_per_atom": 11.31, "magnetic_order": "ferrimagnetic", "kind_of_order_is_decided_in_this_method": true, "net_moment_μB_per_formula_unit": 1.0, "formation_energy_with_spin_orbit_eV_per_atom": -0.993, "band_gap_with_spin_orbit_eV": 0.24, "dimensions_of_bonding": 3, "is_polar": true, "nearest_neighbours_Å": {"Te–O": 1.91, "Ni–O": 1.99, "Ag–O": 2.13}, "neighbours": {"Ag": "6 O at 2.13 to 2.60 Å [AgO₆ octahedron, uneven bonds, angles 76 to 106°]", "Ni1": "6 O at 1.99 to 2.20 Å [NiO₆ octahedron, uneven bonds, angles 78 to 100°]", "Ni2": "6 O at 2.02 to 2.34 Å [NiO₆ octahedron, uneven bonds, angles 71 to 101°]", "Te": "6 O at 1.91 to 1.99 Å [TeO₆ octahedron, angles 81 to 99°]", "O1, O4, O5 and O6": "1 Te at 1.93 to 1.99 Å, 2 Ni at 1.99 to 2.20 Å and 1 Ag at 2.15 to 2.35 Å", "O2": "1 Te at 1.97 Å, 2 Ni at 2.02 and 2.34 Å and 1 Ag at 2.13 Å", "O3": "1 Te at 1.91 Å, 2 Ni at 2.02 and 2.11 Å and 1 Ag at 2.60 Å"}, "shortest_distances_of_other_pairs_Å": {"Ag–Ni": 2.9, "Ni–Ni": 3.68}, "lowest_mixture_of_other_formulas": [{"formula": "Ni3TeO6", "space_group": "R3", "share_of_atoms": 0.5, "formation_energy_eV_per_atom": -1.263, "structure_is_from": "the Materials Project"}, {"formula": "NiTeO4", "space_group": "P2_1/c", "share_of_atoms": 0.3, "formation_energy_eV_per_atom": -1.219, "structure_is_from": "the Materials Project"}, {"formula": "AgO", "space_group": "P2_1/c", "share_of_atoms": 0.2, "formation_energy_eV_per_atom": -0.23, "structure_is_from": "the Materials Project"}], "energy_above_that_mixture_meV_per_atom": 44}, "notes_on_the_results": {"notes": ["The crystal's relaxation began in space group R3 with 10 atoms in the primitive cell, and didn't keep that symmetry.", "Through its 6 O, Ag shares a face with 1 Ni, edges with 3 Ni, and corners with 3 Ni and 6 Te. Through its 6 O, Ni1 shares a face with 1 Ag, edges with 3 Te, and corners with 3 Ag and 6 Ni (Ni–O–Ni 125 to 144°). Through its 6 O, Ni2 shares a face with 1 Te, edges with 3 Ag, and corners with 6 Ni (Ni–O–Ni 125 to 144°) and 3 Te. Through its 6 O, Te shares a face with 1 Ni, edges with 3 Ni, and corners with 6 Ag and 3 Ni.", "Another structure of this formula, one from Alexandria in space group R3, lies 6 meV per atom above the crystal.", "Occupations of the d shells' natural orbitals, out of 1 for each spin, with U = 2.4 eV on Ni: Ni1, majority 1.00, 0.99 × 3, 0.98 and minority 1.00 × 2, 0.99, 0.16, 0.15; Ni2, majority 1.00 × 3, 0.99 × 2 and minority 1.00, 0.99 × 2, 0.15, 0.12.", "The electrons with a U may settle in several states, and this is the lowest that a search found in this cell.", "The band gap is indirect, from the zone-boundary point k = (0, 0.5, 0) to a point near k = (0.14, 0.45, 0.41). Both edges of the gap belong to the minority spin. The least direct gap within one spin lies at a point near k = (0.21, 0.4, 0.57). Here k is in the reciprocal axes of the conventional cell.", "Spin–orbit coupling changes the gap by at most a third, and on average narrows the direct gaps by under a third of the least one, so the bands are taken not to be inverted by it.", "The crystal has moments on Ag, which has no U, and in our tests on such compounds so narrow a gap in r²SCAN+U was typically a seventh of HSE06's."]}, "run_times": {"relaxation_and_ground_state": ["The learned potential PET-OMat, first guess at the structure, which DFT may not use (10 atoms): 9 s on 4 vCPUs (AMD EPYC).", "r²SCAN+U single point, 13 runs: from 11 s (10 atoms, 98 k-points, spin-polarised) to 35 s (10 atoms, 100 k-points, spin-polarised) on 4 vCPUs (AMD EPYC), summing to 5.0 min.", "r²SCAN+U single point, 69 runs (spin-polarised): from 11 s (10 atoms, 392 k-points, light settings) to 3.0 min (20 atoms, 400 k-points) on 16 vCPUs, summing to 36 min.", "r²SCAN+U search for the lowest filling of the orbitals, 3 runs (spin-polarised, light settings): from 28 s (10 atoms, 25 k-points) to 61 s (10 atoms, 3×3×3 k-mesh) on 4 vCPUs (AMD EPYC), summing to 2.1 min.", "r²SCAN+U relaxation, 10 runs (spin-polarised): from 21 s (10 atoms, 7×7×7 k-mesh, 6 steps) to 1.9 min (20 atoms, 168 k-points, 9 steps) on 16 vCPUs (AMD EPYC), summing to 9.0 min.", "r²SCAN+U single point with band energies, 4 runs (10 atoms, spin-polarised): from 16 s (120 k-points, bands at 22 k-points) to 50 s (392 k-points, bands at 587 k-points) on 16 vCPUs (AMD EPYC), summing to 2.0 min.", "r²SCAN+U+SOC single point with band energies, 2 runs (10 atoms, 120 k-points): 1.7 min (bands at 22 k-points) and 5.7 min (with a search for the band edges over many further k-points) on 16 vCPUs (AMD EPYC).", "Together these used 15 vCPU-hours."]}}